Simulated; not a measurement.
{"material": "amorphous SiO₂/largely crystalline HfO₂ with an oxide layer of 75% Sc and 25% Ba", "family": "dipole layers between amorphous silica and largely crystalline hafnia", "design": {"dopant": "Ba", "codopant": "Sc", "share": 75}, "added_cations_1e14_per_cm2": {"Ba": 1.81, "Sc": 5.44}, "method": "Learned potentials made this structure. NEP89 quenched the two films, and PET-MAD relaxed them, and then, with every mass set to 25 u, melted the middle of the stack at 5000 K, held it at 3200 K for 4.5 ps, cooled it to 1400 K in 9 ps and then to 100 K, and relaxed it. r²SCAN at 500 eV (PAW, Γ point, dipole correction) then relaxed it for up to 12 steps, towards 0.12 eV/Å. Atoms tagged 0 stayed where the potentials put them, and those tagged 2 moved as one body. The undoped stacks' and crystalline oxides' values were calculated beforehand in the DFT code, with the same PAW files. A threshold shift is the vacuum step of a blank, which is the same stack with a layer of HfO₂, less this stack's.", "check_against_measurements": "This method missed its check: for six elements, differences between mean shifts were 0.32 V off, where 0.25 was allowed and predicting no change gives 0.44. That supports a large change's direction, and not its size. The other quantities are unchecked. No measured shift was compared for Ba. Measured with Sc alone, in other stacks: −0.05 V for a whole film of its oxide, with fixed charge taken out (Adachi et al., ECS Transactions 11(4), 157, 2007).", "limits": "There is no silicon channel, gate metal or fixed charge, and the layer was put at the interface by hand. The potentials have no explicit long-range electrostatics. PET-MAD's energies favour large dipoles more than r²SCAN's do, so it probably exaggerates differences between layers. The slab's free faces can set its gap. The melt's height is fixed by an assumed volume for each oxide, which the added thickness mostly repeats.", "note": "This is one small glass. Its step scatters from glass to glass by 0.6 to 1.2 V, depending on the layer, so only the mean of many is a prediction. A state's shares are as the DFT code divides it among the atoms, and another division would give other shares.", "zero_of_the_shifts": "The blank only adds HfO₂ to HfO₂, which should shift nothing, yet its vacuum step lies 0.26 ± 0.05 V from that of the stack with no layer, for an unknown cause. So the zero of these shifts is unsure by about that much, and those from the blank were mostly more negative than the measured ones.", "threshold_shift_of_all_cells_V": {"mean": -0.555, "standard_error": 0.081, "cells": 128, "mean_from_the_stack_with_no_layer": -0.291}, "r2SCAN": {"vacuum_step_hafnia_less_silica_eV": 0.494, "slab_gap_eV": 2.858, "highest_filled_state_shares": {"O": 0.95, "Si": 0.01, "Hf": 0.0, "Sc": 0.03, "Ba": 0.01}, "lowest_empty_state_shares": {"O": 0.56, "Si": 0.43, "Hf": 0.0, "Sc": 0.0, "Ba": 0.0}, "threshold_shift_V": -1.29, "largest_force_left_eV_per_angstrom": 3.206, "dopants": {"Ba": {"effective_coordination_number": 6.7, "oxygen_bond_angstrom": 2.756, "share_of_its_oxygens_on_Si": 0.44, "share_of_its_oxygens_on_Hf": 0.5}, "Sc": {"effective_coordination_number": 4.94, "oxygen_bond_angstrom": 2.078, "share_of_its_oxygens_on_Si": 0.19, "share_of_its_oxygens_on_Hf": 0.65}}, "Si_O_Si_bridges": 45, "oxygens_on_one_Si": 6, "O_O_bonds": 0}, "structure_from_the_learned_potentials": {"cell_angstrom": [10.5, 10.5, 29.0], "elements": "O Si O O Si O O O Si O O O Si Si O O Si O O Si Si Si O O O O O O O Si Si O O Si O Si Si O Si O O O O O O O Si O O Si O Si O Si O Si O O O Si O O O Si O O Si Si O O O O O O Hf O O Hf O Hf O Hf O O Hf O O O O O O Hf O O Hf Hf O O Hf O Hf O O O O O O Hf Hf Hf O Hf O Hf Hf O Hf O O O O Hf O O O Hf Hf O O Hf O O O Hf O O Hf O O O Hf O O O Sc O Sc O Ba O Sc O O O O Sc O O Sc O Ba Sc O", "tags": "1110100111100111100000000110110111001101000010001111101001101001000010112221222212112121221121211111221121111122211211221122122112221211122212211111111111111111111", "positions_angstrom": [[7.926, 8.996, 13.577], [10.15, 1.782, 14.617], [6.047, 6.258, 9.132], [5.727, 4.44, 7.38], [4.344, 8.087, 11.673], [9.86, 3.636, 5.981], [4.069, 10.345, 7.719], [6.652, 10.145, 11.371], [0.816, 1.64, 11.954], [6.945, 3.994, 9.829], [5.84, 7.847, 12.281], [3.89, 1.062, 5.377], [5.192, 7.603, 6.165], [6.181, 1.137, 10.992], [0.873, 4.79, 9.916], [3.236, 5.763, 9.21], [1.637, 6.082, 9.332], [2.062, 2.992, 5.729], [9.553, 6.292, 6.139], [6.739, 4.906, 8.538], [4.602, 10.347, 6.174], [10.162, 10.208, 6.607], [0.714, 2.523, 7.917], [4.682, 3.587, 5.293], [3.867, 2.398, 7.635], [9.037, 2.916, 14.635], [2.225, 0.953, 12.357], [0.279, 1.008, 5.809], [8.931, 2.358, 9.195], [8.312, 8.477, 9.348], [3.622, 2.554, 6.016], [1.405, 7.286, 10.427], [5.333, 2.45, 17.871], [7.163, 8.854, 12.225], [6.201, 0.14, 6.342], [4.479, 6.776, 9.008], [1.601, 7.105, 12.079], [0.431, 1.275, 10.4], [4.22, 1.172, 8.661], [3.204, 0.928, 9.914], [7.399, 4.626, 5.405], [4.439, 8.884, 5.467], [8.222, 4.952, 7.852], [5.248, 6.187, 5.37], [5.692, 1.264, 9.41], [1.017, 6.368, 7.846], [5.783, 4.693, 5.788], [9.318, 7.638, 8.474], [0.663, 5.728, 12.374], [0.304, 4.464, 11.403], [3.787, 9.57, 11.904], [3.516, 0.604, 11.491], [10.246, 1.18, 13.035], [8.778, 4.847, 6.305], [4.852, 1.454, 11.883], [7.301, 9.563, 6.844], [8.658, 9.953, 6.066], [1.106, 3.228, 12.002], [3.273, 6.971, 12.219], [10.303, 7.266, 7.23], [7.434, 2.079, 11.355], [10.142, 0.188, 8.161], [4.367, 7.405, 7.535], [8.192, 3.145, 10.416], [7.586, 9.566, 8.447], [0.325, 8.695, 6.576], [10.347, 1.604, 8.928], [0.586, 2.57, 6.301], [9.226, 4.091, 11.235], [6.732, 8.081, 6.442], [8.13, 8.213, 10.869], [4.418, 7.97, 10.063], [8.729, 9.436, 21.693], [5.229, 6.713, 21.892], [1.73, 8.187, 23.278], [6.869, 8.038, 19.693], [3.471, 1.792, 23.702], [10.476, 0.351, 22.172], [5.222, 4.184, 21.696], [10.476, 5.6, 22.179], [8.2, 5.112, 17.889], [5.231, 8.187, 23.282], [3.393, 5.307, 20.089], [3.931, 0.716, 16.283], [6.977, 0.349, 22.179], [3.743, 3.648, 15.671], [6.975, 1.789, 23.707], [7.036, 2.737, 19.702], [10.479, 9.482, 23.645], [1.727, 6.713, 21.89], [7.002, 5.356, 20.053], [8.609, 3.967, 19.528], [1.726, 1.463, 21.886], [10.472, 0.099, 20.004], [8.723, 2.936, 23.283], [1.681, 9.131, 19.563], [3.42, 0.061, 19.993], [1.959, 5.106, 17.939], [7.048, 1.192, 18.293], [7.076, 0.052, 20.042], [1.724, 2.935, 23.279], [6.982, 9.483, 23.655], [10.429, 2.764, 19.688], [1.663, 2.487, 17.831], [3.479, 7.043, 23.702], [3.481, 2.793, 19.623], [8.803, 7.547, 18.19], [3.449, 1.262, 18.228], [10.461, 1.268, 18.296], [3.43, 6.525, 18.513], [10.476, 1.788, 23.703], [3.477, 5.6, 22.177], [8.728, 6.713, 21.891], [5.365, 9.461, 16.379], [1.746, 3.842, 19.527], [8.726, 1.466, 21.89], [0.014, 6.515, 18.044], [1.661, 10.474, 18.005], [3.481, 9.485, 23.653], [10.48, 7.04, 23.706], [5.269, 10.466, 18.277], [8.76, 9.065, 19.604], [5.234, 9.434, 21.697], [5.227, 1.462, 21.893], [10.194, 8.079, 15.807], [8.73, 8.187, 23.28], [6.976, 5.598, 22.18], [10.44, 5.324, 19.751], [10.24, 5.295, 16.275], [3.476, 0.349, 22.176], [6.967, 4.231, 23.656], [1.733, 9.434, 21.692], [1.74, 7.654, 17.991], [5.223, 2.937, 23.281], [8.792, 10.355, 18.019], [0.026, 8.05, 19.831], [5.127, 9.108, 19.696], [8.718, 4.186, 21.698], [6.981, 7.039, 23.707], [1.724, 4.184, 21.696], [6.883, 6.71, 18.164], [10.469, 4.231, 23.653], [3.472, 4.234, 23.654], [4.263, 8.603, 15.063], [8.424, 3.944, 16.175], [1.09, 2.388, 15.032], [0.383, 6.563, 14.747], [6.744, 0.534, 16.218], [4.7, 5.974, 14.862], [9.877, 0.47, 15.558], [1.869, 3.979, 16.033], [8.748, 2.49, 17.742], [4.874, 7.969, 17.893], [3.409, 7.987, 19.962], [6.98, 8.105, 16.423], [5.283, 2.483, 15.875], [1.041, 8.061, 13.188], [2.109, 5.829, 15.089], [5.295, 3.932, 19.523], [6.572, 3.996, 15.579], [1.938, 9.863, 15.111], [8.623, 9.31, 15.722], [5.163, 5.461, 18.045]]}, "structure_after_r2SCAN": {"cell_angstrom": [10.5, 10.5, 29.0], "elements": "O Si O O Si O O O Si O O O Si Si O O Si O O Si Si Si O O O O O O O Si Si O O Si O Si Si O Si O O O O O O O Si O O Si O Si O Si O Si O O O Si O O O Si O O Si Si O O O O O O Hf O O Hf O Hf O Hf O O Hf O O O O O O Hf O O Hf Hf O O Hf O Hf O O O O O O Hf Hf Hf O Hf O Hf Hf O Hf O O O O Hf O O O Hf Hf O O Hf O O O Hf O O Hf O O O Hf O O O Sc O Sc O Ba O Sc O O O O Sc O O Sc O Ba Sc O", "tags": "1110100111100111100000000110110111001101000010001111101001101001000010112221222212112121221121211111221121111122211211221122122112221211122212211111111111111111111", "positions_angstrom": [[7.931, 8.801, 13.443], [9.603, 1.594, 14.183], [6.101, 6.302, 9.04], [5.727, 4.44, 7.38], [4.205, 8.208, 11.972], [9.86, 3.636, 5.981], [4.069, 10.345, 7.719], [6.575, 10.062, 11.322], [0.702, 1.536, 11.904], [6.871, 3.944, 9.791], [5.816, 7.726, 12.249], [3.89, 1.062, 5.377], [5.192, 7.603, 6.165], [6.134, 1.084, 11.016], [0.91, 4.679, 9.804], [3.282, 5.656, 9.066], [1.7, 5.972, 9.242], [2.062, 2.992, 5.729], [9.553, 6.292, 6.139], [6.739, 4.906, 8.538], [4.602, 10.347, 6.174], [10.162, 10.208, 6.607], [0.714, 2.523, 7.917], [4.682, 3.587, 5.293], [3.867, 2.398, 7.635], [8.263, 2.409, 13.986], [2.164, 1.003, 12.338], [0.279, 1.008, 5.809], [8.924, 2.354, 9.158], [8.265, 8.429, 9.318], [3.622, 2.554, 6.016], [1.385, 7.227, 10.223], [4.578, 2.432, 17.097], [7.081, 8.742, 12.138], [6.201, 0.14, 6.342], [4.479, 6.776, 9.008], [1.443, 7.122, 11.847], [0.437, 1.176, 10.341], [4.22, 1.172, 8.661], [3.146, 1.221, 9.863], [7.399, 4.626, 5.405], [4.439, 8.884, 5.467], [8.222, 4.952, 7.852], [5.248, 6.187, 5.37], [5.672, 1.205, 9.42], [1.017, 6.368, 7.846], [5.783, 4.693, 5.788], [9.318, 7.638, 8.474], [0.601, 5.673, 12.163], [0.231, 4.398, 11.239], [3.659, 9.678, 11.369], [3.438, 0.731, 11.402], [10.051, 0.81, 12.76], [8.778, 4.847, 6.305], [4.812, 1.488, 11.898], [7.301, 9.563, 6.844], [8.658, 9.953, 6.066], [0.886, 3.133, 11.923], [3.031, 7.014, 12.212], [10.303, 7.266, 7.23], [7.426, 1.996, 11.291], [10.142, 0.188, 8.161], [4.367, 7.405, 7.535], [8.12, 3.1, 10.363], [7.586, 9.566, 8.447], [0.325, 8.695, 6.576], [10.347, 1.604, 8.928], [0.586, 2.57, 6.301], [9.134, 4.124, 11.106], [6.732, 8.081, 6.442], [8.088, 8.138, 10.822], [4.379, 7.712, 10.287], [8.015, 9.325, 20.896], [4.515, 6.602, 21.095], [1.016, 8.076, 22.481], [6.106, 7.954, 18.792], [2.757, 1.681, 22.905], [9.762, 0.24, 21.375], [4.508, 4.073, 20.898], [9.762, 5.489, 21.382], [7.916, 5.178, 17.126], [4.517, 8.076, 22.486], [2.744, 5.205, 19.256], [3.219, 0.563, 15.5], [6.263, 0.238, 21.382], [3.099, 3.577, 14.885], [6.261, 1.678, 22.91], [6.331, 2.718, 18.895], [9.765, 9.372, 22.848], [1.013, 6.602, 21.093], [6.34, 5.298, 19.19], [8.032, 3.848, 18.768], [1.012, 1.352, 21.089], [9.734, -0.055, 19.177], [8.009, 2.825, 22.486], [0.994, 9.052, 18.819], [2.733, -0.052, 19.195], [1.069, 5.127, 17.29], [6.318, 1.182, 17.532], [6.367, -0.027, 19.268], [1.01, 2.824, 22.482], [6.268, 9.372, 22.858], [9.757, 2.65, 18.909], [1.016, 2.448, 17.074], [2.765, 6.932, 22.905], [2.779, 2.694, 18.887], [8.063, 7.728, 17.219], [2.786, 1.197, 17.463], [9.802, 1.136, 17.436], [2.697, 6.507, 17.699], [9.762, 1.677, 22.906], [2.763, 5.489, 21.38], [8.014, 6.603, 21.094], [4.696, 9.496, 15.412], [1.02, 3.758, 18.808], [8.012, 1.355, 21.093], [-0.657, 6.567, 17.359], [1.031, 10.411, 17.299], [2.767, 9.374, 22.856], [9.766, 6.93, 22.909], [4.625, 10.453, 17.484], [7.986, 9.064, 18.843], [4.52, 9.323, 20.9], [4.513, 1.351, 21.096], [9.75, 7.738, 15.471], [8.016, 8.076, 22.483], [6.262, 5.488, 21.383], [9.721, 5.22, 19.178], [9.671, 4.92, 15.156], [2.762, 0.238, 21.379], [6.253, 4.12, 22.86], [1.019, 9.323, 20.895], [1.076, 7.664, 17.303], [4.509, 2.826, 22.484], [7.973, 10.301, 17.262], [-0.734, 7.907, 18.94], [4.385, 9.036, 18.835], [8.004, 4.075, 20.902], [6.267, 6.928, 22.91], [1.01, 4.073, 20.899], [6.32, 6.465, 17.453], [9.755, 4.12, 22.856], [2.758, 4.123, 22.856], [4.158, 8.782, 13.54], [7.926, 3.767, 15.368], [0.377, 2.543, 14.421], [-0.069, 6.454, 14.15], [5.942, 0.603, 15.436], [4.301, 5.838, 14.392], [9.59, 0.444, 15.352], [1.22, 4.006, 15.415], [8.082, 2.451, 17.001], [3.791, 8.131, 16.87], [2.737, 7.864, 19.226], [6.156, 7.964, 15.671], [4.642, 2.405, 15.075], [0.594, 8.1, 12.724], [1.685, 6.091, 14.857], [4.543, 3.855, 18.753], [5.996, 3.904, 14.95], [1.31, 9.552, 14.638], [8.034, 8.821, 15.572], [4.514, 5.514, 17.227]]}, "run_times": ["melt and quench of 2 cells with the learned potential PET-MAD, 64 runs (163 atoms): 2,089 to 5,390 s each on 4 vCPUs (AMD EPYC, Intel Xeon).", "r²SCAN relaxation, 128 runs (163 atoms): 116 to 1,160 s each on 16 vCPUs (AMD EPYC, Intel Xeon).", "HSE06 single point, 4 runs (163 atoms): 442 to 1,558 s each on 16 vCPUs (AMD EPYC, Intel Xeon)."]}